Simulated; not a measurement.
{"formula": "ZrFe4Ni", "space_group": "F-43m", "property": "optical response and colour of a metal", "method": {"name": "r²SCAN", "program": "dft", "known_error": "In our tests on 21 metals, its reflectance near 633 nm missed the measured one by 4 percentage points in the median, but by 19 to 28 in copper, TiN and AuAl₂, and in an earlier test by 38 in VN."}, "notes": ["The spectrum is that of independent particles, without local fields or spin–orbit coupling. The free electrons' damping isn't calculated, but taken as 0.1 eV. The transitions between bands are smeared by 0.1 eV, and their lifetimes, which would smooth peaks and dips, are left out.", "A reflectance is a flat surface's at normal incidence, and the colour is that of its mirror reflection in daylight. They and ε are means over polarisations. The film is free-standing and has that mean ε, and the sunlight is AM1.5G. The sphere is far smaller than the wavelength, and a value for a range is a mean over photon energy.", "These are the figures of the magnetic order that is given, and can change much with that order. The plasma energy and colour can be far off if the moments are false.", "The lowest plasmon is taken as the first energy at which ε₁ rises through zero with an ε₂ under 2, or under 5 if that zero is sharp. The strongest peak of energy loss can lie far higher. Over 8 eV ε₁ often grazes zero, so the plasmon can be many eV wide, and another zero could have counted. Its energy hasn't been tested against measurement.", "The remaining notes are on the crystal's structure and ground state.", "r²SCAN puts the magnetic metals Cr, Fe and Co too low in energy beside many of their compounds, so one that has been made can seem unstable, most of all where that element is among its competing phases.", "r²SCAN can give a metal moments that are too large, or that the real one lacks, and can choose the wrong order."], "values": {"unscreened_plasma_energy_of_free_electrons_eV": 3.06, "lowest_plasmon_eV": 10.6, "interband_onset_eV": null, "reflectance_percent": {"450 nm": 54, "550 nm": 60, "633 nm": 66, "650 nm": 66}, "permittivity_at_633_nm": {"ε1": -9.0, "ε2": 30}, "interband_ε2": {"0.5 eV": 57, "0.75 eV": 49, "1 eV": 55, "1.25 eV": 40, "1.5 eV": 41, "2 eV": 28, "3 eV": 13, "5 eV": 9.8}, "plasmonic_quality_−ε1/ε2_at_633_nm": 0.3, "colour_CIELAB": {"L*": 82, "a*": 1, "b*": 6, "C*": 7}, "sunlight_absorbed_by_an_opaque_piece_percent": 38, "daylight_through_a_10_nm_film_percent": 19, "absorption_of_a_small_sphere_in_water_um2_per_um3": {"400 to 700 nm": 15, "700 to 1350 nm": 3.3}, "mean_interband_ε2_from_800_to_2500_nm": 48}, "structure": {"cell": {"a": 6.834}, "sites": [["Zr", "4a", 0, 0, 0], ["Fe", "16e", 0.6247, 0.6247, 0.6247], ["Ni", "4c", 0.25, 0.25, 0.25]], "relaxed_in": "r²SCAN", "starting_structure": "a calculated one from the Alexandria database"}, "ground_state": {"method": "r²SCAN", "program": "dft", "energy_above_hull_meV_per_atom": 142, "magnetic_order": "ferrimagnetic"}, "notes_on_the_results": {"notes": ["The mean ε₁ first rises through zero at 0.41 eV, but with an ε₂ of 70 that is too damped to count as a plasmon. The lowest zero that is sharp, or has little loss, is the plasmon at 10.60 eV.", "The mean ε₂ of the transitions between bands is already over 1 at 0.3 eV, the lowest energy that is looked at, so no onset is given. A clear window, in which it stays under 1 just above the plasmon, is looked for only where the plasmon lies under 5 eV.", "The absorption of a small sphere of it in water has no strong, clear peak between 0.5 and 5 eV, but rises to 55 μm² per μm³ by 5 eV. The sphere's plasmon needs ε₁ near −3.5 and a small ε₂."]}, "run_times": {"this_property": ["r²SCAN single point with independent-particle optics (6 atoms, 10×10×10 k-mesh, 109 bands, k·p interpolation between the k-points, spin-polarised): 81 s on 4 vCPUs (AMD EPYC)."]}}